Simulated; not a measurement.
{"formula": "MgMo2O2(PO4)2", "space_group": "P1", "property": "infrared spectrum", "method": {"name": "r²SCAN+U (U = 2.7 eV on Mo), from the harmonic vibrations at Γ and the Born charges, with those charges from Berry phases, and with the electronic permittivity in HSE06", "program": "dft", "known_error": "In our tests of r²SCAN on 200 measured infrared and Raman lines of 41 crystals, half of the frequencies were within 1.6% and nine in ten within 7%, soft ones worst, but no intensity was compared with a measurement; none of those tests was on a magnet."}, "notes": ["By symmetry, the optical modes are 42A, seen in both Raman and infrared spectra.", "Only a few kinds of bond are examined in naming a mode's motion, so it may also stretch others.", "The lines are at their harmonic, transverse frequencies. Stability away from Γ wasn't calculated. Intensities are areas, averaged over directions and for a mole of the formula as it's written. A relative one has the largest as 100. Only the main shares of the kinetic energy are given.", "The remaining notes are on the crystal's structure and ground state.", "The gap in r²SCAN+U may be too narrow, but a U on Mo or W can also open a gap in a crystal that is really a metal.", "r²SCAN+U can choose the wrong magnetic order, or give one to a crystal that really has none."], "caution": "Some of these results are doubtful; see the notes after them.", "values": {"infrared_active_lines": 42, "strongest_line_cm-1": 555, "its_intensity_km_per_mol": 2920, "total_intensity_km_per_mol": 17749, "highest_polar_longitudinal_frequency_cm-1": 1209, "lines": [{"frequency_cm-1": 98, "symmetry": "A", "relative_intensity": 0, "raman_active": true, "kinetic_energy": "O 80%", "motion": "turns PO₄ groups"}, {"frequency_cm-1": 109, "symmetry": "A", "relative_intensity": 0, "raman_active": true, "kinetic_energy": "O 70%, Mo 18%", "motion": "turns PO₄ groups"}, {"frequency_cm-1": 130, "symmetry": "A", "relative_intensity": 0, "raman_active": true, "kinetic_energy": "O 59%, Mo 18%"}, {"frequency_cm-1": 147, "symmetry": "A", "relative_intensity": 0, "raman_active": true, "kinetic_energy": "O 39%, Mo 32%"}, {"frequency_cm-1": 173, "symmetry": "A", "relative_intensity": 2, "raman_active": true, "kinetic_energy": "Mg 43%, O 34%, Mo 20%"}, {"frequency_cm-1": 184, "symmetry": "A", "relative_intensity": 0, "raman_active": true, "kinetic_energy": "O 70%, Mo 23%"}, {"frequency_cm-1": 202, "symmetry": "A", "relative_intensity": 0, "raman_active": true, "kinetic_energy": "O 64%, Mo 25%"}, {"frequency_cm-1": 218, "symmetry": "A", "relative_intensity": 5, "raman_active": true, "kinetic_energy": "O 48%, Mo 31%"}, {"frequency_cm-1": 241, "symmetry": "A", "relative_intensity": 0, "raman_active": true, "kinetic_energy": "O 71%"}, {"frequency_cm-1": 250, "symmetry": "A", "relative_intensity": 6, "raman_active": true, "kinetic_energy": "O 47%, Mo 39%"}, {"frequency_cm-1": 263, "symmetry": "A", "relative_intensity": 5, "raman_active": true, "kinetic_energy": "O 61%, Mo 21%"}, {"frequency_cm-1": 269, "symmetry": "A", "relative_intensity": 0, "raman_active": true, "kinetic_energy": "O 59%, Mg 29%"}, {"frequency_cm-1": 288, "symmetry": "A", "relative_intensity": 0, "raman_active": true, "kinetic_energy": "O 58%, Mo 23%"}, {"frequency_cm-1": 301, "symmetry": "A", "relative_intensity": 8, "raman_active": true, "kinetic_energy": "O 60%, Mo 27%"}, {"frequency_cm-1": 308, "symmetry": "A", "relative_intensity": 9, "raman_active": true, "kinetic_energy": "O 69%"}, {"frequency_cm-1": 321, "symmetry": "A", "relative_intensity": 5, "raman_active": true, "kinetic_energy": "O 70%, Mo 19%"}, {"frequency_cm-1": 338, "symmetry": "A", "relative_intensity": 13, "raman_active": true, "kinetic_energy": "O 78%, Mo 17%"}, {"frequency_cm-1": 341, "symmetry": "A", "relative_intensity": 18, "raman_active": true, "kinetic_energy": "O 73%, Mo 15%"}, {"frequency_cm-1": 351, "symmetry": "A", "relative_intensity": 4, "raman_active": true, "kinetic_energy": "O 76%"}, {"frequency_cm-1": 379, "symmetry": "A", "relative_intensity": 4, "raman_active": true, "kinetic_energy": "O 81%", "motion": "bends PO₄ groups"}, {"frequency_cm-1": 390, "symmetry": "A", "relative_intensity": 15, "raman_active": true, "kinetic_energy": "O 65%"}, {"frequency_cm-1": 421, "symmetry": "A", "relative_intensity": 1, "raman_active": true, "kinetic_energy": "O 87%", "motion": "bends PO₄ groups"}, {"frequency_cm-1": 429, "symmetry": "A", "relative_intensity": 4, "raman_active": true, "kinetic_energy": "O 54%, Mo 24%, Mg 19%"}, {"frequency_cm-1": 468, "symmetry": "A", "relative_intensity": 2, "raman_active": true, "kinetic_energy": "O 93%", "motion": "bends PO₄ groups"}, {"frequency_cm-1": 482, "symmetry": "A", "relative_intensity": 12, "raman_active": true, "kinetic_energy": "O 86%", "motion": "bends PO₄ groups"}, {"frequency_cm-1": 545, "symmetry": "A", "relative_intensity": 14, "raman_active": true, "kinetic_energy": "O 67%, Mg 18%"}, {"frequency_cm-1": 555, "symmetry": "A", "relative_intensity": 100, "raman_active": true, "kinetic_energy": "O 82%", "motion": "stretches Mo–O"}, {"frequency_cm-1": 576, "symmetry": "A", "relative_intensity": 49, "raman_active": true, "kinetic_energy": "O 78%", "motion": "stretches Mo–O"}, {"frequency_cm-1": 584, "symmetry": "A", "relative_intensity": 9, "raman_active": true, "kinetic_energy": "O 74%, P 22%", "motion": "bends PO₄ groups"}, {"frequency_cm-1": 594, "symmetry": "A", "relative_intensity": 6, "raman_active": true, "kinetic_energy": "O 68%, P 26%", "motion": "bends PO₄ groups"}, {"frequency_cm-1": 607, "symmetry": "A", "relative_intensity": 3, "raman_active": true, "kinetic_energy": "O 72%, P 24%", "motion": "bends PO₄ groups"}, {"frequency_cm-1": 617, "symmetry": "A", "relative_intensity": 7, "raman_active": true, "kinetic_energy": "O 73%, P 23%", "motion": "bends PO₄ groups"}, {"frequency_cm-1": 650, "symmetry": "A", "relative_intensity": 3, "raman_active": true, "kinetic_energy": "O 73%, P 24%", "motion": "bends PO₄ groups"}, {"frequency_cm-1": 725, "symmetry": "A", "relative_intensity": 0, "raman_active": true, "kinetic_energy": "O 86%", "motion": "stretches Mo–O"}, {"frequency_cm-1": 914, "symmetry": "A", "relative_intensity": 32, "raman_active": true, "kinetic_energy": "O 68%, P 32%", "motion": "stretches P–O antisymmetrically"}, {"frequency_cm-1": 962, "symmetry": "A", "relative_intensity": 54, "raman_active": true, "kinetic_energy": "O 70%, P 29%", "motion": "stretches P–O"}, {"frequency_cm-1": 995, "symmetry": "A", "relative_intensity": 47, "raman_active": true, "kinetic_energy": "O 73%, P 26%", "motion": "stretches P–O"}, {"frequency_cm-1": 1004, "symmetry": "A", "relative_intensity": 13, "raman_active": true, "kinetic_energy": "O 82%, P 18%", "motion": "stretches P–O"}, {"frequency_cm-1": 1028, "symmetry": "A", "relative_intensity": 12, "raman_active": true, "kinetic_energy": "O 68%, P 32%", "motion": "stretches P–O antisymmetrically"}, {"frequency_cm-1": 1053, "symmetry": "A", "relative_intensity": 29, "raman_active": true, "kinetic_energy": "O 66%, P 34%", "motion": "stretches P–O antisymmetrically"}, {"frequency_cm-1": 1061, "symmetry": "A", "relative_intensity": 74, "raman_active": true, "kinetic_energy": "O 63%, P 37%", "motion": "stretches P–O antisymmetrically"}, {"frequency_cm-1": 1125, "symmetry": "A", "relative_intensity": 36, "raman_active": true, "kinetic_energy": "O 71%, P 28%", "motion": "stretches P–O antisymmetrically"}]}, "structure": {"cell": {"a": 5.309, "b": 5.491, "c": 7.296, "alpha": 108.14, "beta": 107.54, "gamma": 96.33}, "sites": [["Mg", "1a", 0, 0, 0], ["Mo", "1a", 0.7391, 0.3769, 0.7316], ["Mo", "1a", 0.7425, 0.4091, 0.2429], ["P", "1a", 0.072, 0.0204, 0.4823], ["P", "1a", 0.419, 0.7615, 0.9899], ["O", "1a", 0.0515, 0.725, 0.3742], ["O", "1a", 0.118, 0.6612, 0.8507], ["O", "1a", 0.3581, 0.1517, 0.6306], ["O", "1a", 0.4219, 0.0565, 0.0945], ["O", "1a", 0.4834, 0.6181, 0.1412], ["O", "1a", 0.6244, 0.7365, 0.8784], ["O", "1a", 0.6802, 0.4415, 0.4735], ["O", "1a", 0.8385, 0.3016, 1.0019], ["O", "1a", 0.8817, 0.0517, 0.6061], ["O", "1a", 0.9902, 0.1339, 0.3049]], "relaxed_in": "r²SCAN+U (U = 2.7 eV on Mo)", "starting_structure": "a calculated one from the Materials Project"}, "ground_state": {"method": "r²SCAN+U", "program": "dft", "energy_above_hull_meV_per_atom": 38, "magnetic_order": "antiferromagnetic"}, "notes_on_the_results": {"notes": ["Those differ slightly, which adds to the error of any difference between the runs, and can by itself fail a check.", "The field's k-mesh was a little too coarse. So HSE06's response is corrected by half of the change that PBEsol+U shows from that mesh to a converged one, since HSE06's electronic permittivity changed by about that share in our tests. Uncorrected, the mean electronic permittivity is 4.84. In our tests HSE06's electronic permittivity was 5% below the measured one in MnO, and 7 to 25% below PBEsol+U's in four oxides.", "The Born charges, as means over directions and each element's atoms, are 2.23 for Mg, 4.30 for Mo, 4.11 for P and −1.91 for O. A line's dipole needn't follow from the mean Born charges, since their principal values run from 2.00 to 7.03 for Mo, from 2.52 to 5.24 for P and from −8.46 to 1.21 for O.", "The remaining notes are on the crystal's structure and ground state.", "Started from a learned potential's guess instead, DFT relaxes the crystal into another form, with space group P1 and 12.37 Å³ per atom, which is 6 meV per atom lower, and which the energy above the hull doesn't count."]}, "run_times": {"this_property": ["r²SCAN+U finite-difference Γ-point phonons with their ground state (30 atoms, 64 k-points, spin-polarised): 73 min on 16 vCPUs (Intel Xeon).", "r²SCAN+U single point with Berry-phase polarisation, 91 runs (30 atoms, 5×5×5 k-mesh, spin-polarised): 51 s to 3.8 min each on 16 vCPUs, summing to 2.8 h.", "HSE06 single point (30 atoms, 3×3×3 k-mesh, spin-polarised): 9.2 min on 16 vCPUs (Intel Xeon).", "HSE06 DFPT permittivity and Born charges with their ground state (30 atoms, 3×3×3 k-mesh, spin-polarised): 76 min on 32 vCPUs (Intel Xeon).", "PBEsol+U single point, 3 runs (30 atoms, spin-polarised): from 19 s (36 k-points) to 81 s (120 k-points) on 16 vCPUs (Intel Xeon), summing to 2.0 min.", "PBEsol+U search for the lowest filling of the orbitals (30 atoms, 8 k-points, spin-polarised, light settings): 46 s on 4 vCPUs (Intel Xeon).", "PBEsol+U single point with band energies, 2 runs (30 atoms, 120 k-points, spin-polarised): 50 s (bands at 24 k-points) and 84 s (bands at 130 k-points) on 16 vCPUs (Intel Xeon).", "PBEsol+U DFPT permittivity and Born charges with their ground state (30 atoms, 3×3×3 k-mesh, spin-polarised): 5.0 min on 16 vCPUs (Intel Xeon).", "PBEsol+U DFPT permittivity and Born charges with their ground state (30 atoms, 64 k-points, 216-point k-mesh for the density and further k-points of its own for the field's response, spin-polarised): 11 min on 32 vCPUs (Intel Xeon).", "Together these used 115 vCPU-hours."]}}